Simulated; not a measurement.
{"formula": "Sr3SbN", "space_group": "Pm-3m", "property": "refractive index and optical absorption", "method": {"name": "r²SCAN+rVV10 by independent particles, moved to HSE06's gap, without excitons, local fields, phonons or spin–orbit coupling", "program": "dft", "known_error": "In our tests on 54 crystals with direct gaps over 1.2 eV, it missed the refractive index measured below the gap by 3% on average, while Abbe numbers were about a quarter too high, and absorption near the edge was often only half the measured."}, "notes": ["If p, d or f levels of Sb form a band edge, spin–orbit coupling mixes them, which can brighten a weak or forbidden transition, though not one that parity forbids.", "The remaining notes are on the crystal's structure and ground state.", "Without spin–orbit coupling, a narrow gap in r²SCAN+rVV10 of a compound of Sb, Te, Hg or Tl can be too wide as well as too narrow."], "caution": "Some of these results are doubtful; see the notes after them.", "values": {"refractive_index_at_long_wavelengths": 2.77, "electronic_permittivity": 7.68, "refractive_index_at_589_nm": 3.5, "abbe_number": null, "onset_of_direct_absorption_at_1_per_μm_eV": 1.02, "onset_above_band_gap_eV": 0.07, "onset_of_direct_absorption_at_10_per_μm_eV": 2.16, "direct_absorption_at_589_nm_per_μm": 6.7, "efficiency_of_an_ideal_solar_cell_0.5_μm_thick_by_direct_absorption_percent": 25.0}, "structure": {"cell": {"a": 5.163}, "sites": [["Sr", "3c", 0, 0.5, 0.5], ["Sb", "1a", 0, 0, 0], ["N", "1b", 0.5, 0.5, 0.5]], "relaxed_in": "r²SCAN+rVV10", "starting_structure": "a calculated one from the Materials Project"}, "measured": ["The measured optical gap is 1.15 eV, at an unstated temperature, by diffuse reflectance, on a powder, taken here to be of the form with space group Pm-3m (Gäbler et al., Zeitschrift für anorganische und allgemeine Chemie, 2004).", "A measured optical gap includes the effect of vibrations, which usually narrow it, by as much as 1 eV in the widest gaps. The exciton's binding lowers it too, and only some calculations include that. It can lie above a calculated one where the gap is indirect or forbidden, or where it is read from a Tauc plot, which depends on the kind of transition that is assumed."], "ground_state": {"method": "r²SCAN+rVV10", "program": "dft", "energy_above_hull_meV_per_atom": 0, "magnetic_order": "none"}, "notes_on_the_results": {"notes": ["Every transition is moved up by 0.43 eV, which makes the least direct gap 0.95 eV, as in HSE06. That is also its band gap.", "The transition across r²SCAN+rVV10's least direct gap, at Γ, is weak: its Kane energy 2|p|²/m is 0.46 eV, as a mean over polarisations. Several states lie at each end, and the Kane energy is summed over those at one end. The first transition at that point whose mean Kane energy is 1 eV or more lies 1.06 eV higher.", "Up to 8 eV, the mean ε₂, smoothed, has peaks of 14 at 4.6 eV, 6.1 at 6.1 eV and 3.7 at 7.8 eV.", "Light of 589 nm lies above the direct gap, so the index there is the real part of a complex one, which we haven't tested and which can change fast with the wavelength. The index rises by 0.0754 from 656 to 486 nm, for an Abbe number of 33.2, which doesn't count, since the crystal absorbs at or near those wavelengths.", "Sunlight (AM1.5G) offers 51.1 mA/cm² above the band gap of 0.95 eV, of which a film 500 nm thick on a mirror, with no reflection at its front, absorbs 41.6. With only the radiative loss of a perfect absorber with that gap, a film's efficiency would be 25.0%.", "Spin–orbit coupling, which is left out, narrows the least direct gap by 0.09 eV, and may move the onsets by as much.", "The onsets share the error of HSE06's gap. In our tests on 27 semiconductors to which it gave under 1 eV, HSE06 missed the measured gap by 0.2 eV on average.", "The remaining notes are on the crystal's structure and ground state.", "Learned potentials relaxed some other structures of this formula and put them higher, and DFT didn't calculate them, so one may still be lower."]}, "run_times": {"this_property": ["HSE06 single point (5 atoms, 108 k-points): 10 s on 16 vCPUs (AMD EPYC).", "r²SCAN+rVV10 single point with independent-particle optics, 2 runs (5 atoms, 256 k-points): 5 s (1 k-point for the optics, 24 empty bands) and 24 s (41 empty bands) on 4 vCPUs (AMD EPYC).", "Together these used 4.6 vCPU-minutes."]}}